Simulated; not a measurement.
{"property": "how strain changes a point defect's energies", "host": "fcc Ir", "formula": "Ir", "defect": "Sb on a site of Ir", "symbol": "Sb_Ir", "method": "Plane-wave PAW DFT, in a supercell of 108 sites with 6×6×6 k-points, Methfessel–Paxton smearing of 0.2 eV and the defect's own symmetry, at 0 K and without vibrations, dispersion or spin–orbit coupling. It started on that site and was rattled and relaxed, and no other site was searched. PBEsol relaxed the atoms to 0.005 eV/Å without strain, and to 0.01 at each strain of the series. r²SCAN and RPBE each moved the atoms again, without strain. Each method has its own lattice and elastic constants, and its cutoff's middle is 390 eV in PBEsol, 570 eV in r²SCAN and 390 eV in RPBE. Each relaxed cell was searched for lower electronic states of that symmetry. A strained one starts from the unstrained structure and magnetic order, so another form may come lower under strain. Dipoles come from the stress less the perfect supercell's, averaged over the defect's own symmetry.", "known_error": "On about 4×4×4 k-points the main method (PBEsol, or RPBE in Fe, Co and Ni) missed 63 measured volumes of solutes and vacancies in elemental metals by just over 25% of their mean size on average, with every clear sign right, which narrowly fails a mark that was set beforehand. It was worst in iron and for both vacancies that were checked, whose contractions came out about twice the measured ones. No compound was checked. The series' departures from straight lines depend on the k-mesh, and are unsure.", "definitions": "Strain and stress are positive in tension. The conventional cell's a lies along x and its b in the plane of x and y, and tensors are listed as xx, yy, zz, yz, xz and xy. The elastic dipole is minus the formation energy's slope in the strain, with the atoms' chemical potentials fixed. The relaxation volume is that energy's slope in the pressure, where 1 Å³ is 6.24 meV/GPa. It's the crystal's change of volume at a fixed number of sites. An atom's listed neighbours are only its nearest, and may leave out bonds that are over about a tenth longer. Under biaxial strain the crystal is a film on the named plane with a free face, and under uniaxial stress a bar along the named direction with free sides, both by linear elasticity.", "notes": [], "host_crystal": {"space_group": "Fm-3m", "a_b_c_Å": {"PBEsol": [3.83, 3.83, 3.83], "r²SCAN": [3.845, 3.845, 3.845], "RPBE": [3.886, 3.886, 3.886]}, "volume_per_atom_Å3": {"PBEsol": 14.05, "r²SCAN": 14.21, "RPBE": 14.67}, "bulk_modulus_GPa": {"PBEsol": 387, "r²SCAN": 378, "RPBE": 332}, "elastic_constants_in_PBEsol_GPa": {"C11": 649, "C12": 257, "C44": 286}}, "structure_in_PBEsol": {"point_group_within_0.04_Å": "m-3m", "in_words": "One Sb has 12 Ir at 2.75 Å, and lies on a site of Ir, which in the perfect crystal has 12 neighbours at a mean 2.71 Å.", "nearest_atoms_Å": ["Sb 0.00 0.00 0.00", "Ir 1.94 1.94 0.00", "Ir 1.94 0.00 1.94", "Ir 1.94 0.00 -1.94", "Ir -1.94 1.94 0.00", "Ir -1.94 -1.94 0.00", "Ir 0.00 -1.94 -1.94", "Ir -1.94 0.00 1.94", "Ir 0.00 1.94 1.94", "Ir 0.00 -1.94 1.94", "Ir 1.94 -1.94 0.00", "Ir -1.94 0.00 -1.94", "Ir 0.00 1.94 -1.94"]}, "Bader_charges_and_volumes_in_PBEsol": "Sb +1.01 e and 13.1 Å³", "elastic_dipole_eV": {"PBEsol": [12.1, 12.1, 12.1, 0.0, 0.0, 0.0], "r²SCAN": [11.8, 11.8, 11.8, 0.0, 0.0, 0.0], "RPBE": [11.4, 11.4, 11.4, 0.0, 0.0, 0.0]}, "relaxation_volume_Å3": {"PBEsol": 5.0, "r²SCAN": 5.0, "RPBE": 5.5}, "slopes_of_the_formation_energy": {"meV_per_%_of_biaxial_strain": {"(1 1 1)": {"PBEsol": -180, "r²SCAN": -176, "RPBE": -170}}, "meV_per_%_of_strain_under_uniaxial_stress": {"[1 0 0]": {"PBEsol": -52, "r²SCAN": -52, "RPBE": -51}}}, "agreement_of_the_methods": "Each of the defect's volumes and slopes has 3 methods. Of the 3 that aren't close to zero, they agree on every sign, and their range is a median 5% of the largest size.", "series_in_PBEsol": {"hydrostatic_pressure": {"volume_change_%": [-1.5, 0.0, 1.5], "pressure_GPa": [6.04, 0.0, -5.57], "defect": {"change_in_formation_energy_meV": [182, 0, -180], "mean_distance_from_Sb_to_its_12_nearest_Ir_Å": [2.732, 2.749, 2.766]}}, "biaxial_strain_on_(1 1 1)": {"strain_%": [-2.0, -1.0, 0.0, 1.0, 2.0], "stress_GPa": [-19.63, -9.21, 0.0, 8.11, 15.22], "volume_change_per_unit_strain": 1.49, "defect": {"change_in_formation_energy_meV": [333, 173, 0, -187, -391], "mean_distance_from_Sb_to_its_12_nearest_Ir_Å": [2.719, 2.734, 2.749, 2.766, 2.784]}}, "uniaxial_stress_along_[1 0 0]": {"strain_%": [-1.0, 0.0, 1.0], "stress_GPa": [-5.1, 0.0, 4.96], "volume_change_per_unit_strain": 0.43, "defect": {"change_in_formation_energy_meV": [47, 0, -58], "mean_distance_from_Sb_to_its_12_nearest_Ir_Å": [2.745, 2.749, 2.754]}}}, "run_times": ["PBEsol relaxation, in the DFT code (108 atoms): 63 s on 32 vCPUs (AMD EPYC).", "PBEsol relaxation and search for lower states of the perfect supercell, in the DFT code (108 atoms): 84 s on 32 vCPUs (AMD EPYC).", "PBEsol relaxation and search for lower states, in the DFT code (108 atoms): 223 s on 32 vCPUs (AMD EPYC).", "PBEsol relaxations and searches for lower states under strain of the perfect supercell, in the DFT code, 3 runs (108 atoms): 140 to 717 s each on 32 vCPUs (AMD EPYC).", "PBEsol relaxations and searches for lower states under strain, in the DFT code, 3 runs (108 atoms): 604 to 1,159 s each on 32 vCPUs (AMD EPYC, Intel Xeon).", "r²SCAN relaxation and search for lower states of the perfect supercell, in the DFT code (108 atoms): 157 s on 32 vCPUs (AMD EPYC).", "r²SCAN relaxation and search for lower states, in the DFT code (108 atoms): 871 s on 32 vCPUs (AMD EPYC).", "RPBE relaxation and search for lower states of the perfect supercell, in the DFT code (108 atoms): 80 s on 32 vCPUs (AMD EPYC).", "RPBE relaxation and search for lower states, in the DFT code (108 atoms): 251 s on 32 vCPUs (AMD EPYC)."]}